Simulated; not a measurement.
{"formula": "Na14Al4O13", "space_group": "P2_1/c", "property": "orbital make-up of the electronic states", "method": {"name": "r²SCAN, with Löwdin's projections of the states", "program": "our DFT code", "known_error": "In our tests on 61 crystals, our DFT code and VASP agreed within 0.05 eV on a centre and 1 point on a share nine times in ten, but another choice of orbitals often changes a share by 10 to 60% of itself, and typically moves a centre by 0.1 eV, or by 0.3 for an early metal's d and 0.7 for a metal's p."}, "notes": ["Our DFT code projects the states on free atoms' orbitals, made orthogonal by Löwdin's method, and our own script averages over energy, so counts and shares are approximate.", "A shell's centre is the mean energy of the middle 80% of its filled states, over all its element's atoms, and its marks are the means around their 10% and 90% points. Its count includes its share of the bonds, so a formally empty shell has one too.", "What a shell has below the lowest energy that is counted, as in the 2s bands of N, O and F, is left out, so its count can be short.", "Energies are from the valence-band top, and states are counted down to −12 eV. A shell may have gaps between its marks, so its centre is a mean and needn't be a level. Weight in a distant band can pull a mark far out, and the centre too.", "The shares of the highest filled and the lowest empty state are means over any states that are degenerate with them. Those within 0.3 eV can differ, since a flatter band nearby can outweigh that state.", "The remaining notes are on the crystal's structure and ground state.", "The gap in r²SCAN is typically 20 to 30% too narrow, by our tests."], "caution": "Some of these results are doubtful; see the notes after them.", "structure": {"cell": {"a": 5.926, "b": 27.034, "c": 5.93, "beta": 119.61}, "sites": [["Na", "4e", 0.2154, 0.2243, 0.4406], ["Na", "4e", 0.209, 0.7182, 0.9495], ["Na", "4e", 0.2185, 0.1123, 0.464], ["Na", "4e", 0.2328, 0.0003, 0.4646], ["Na", "4e", 0.2501, 0.6111, 0.9639], ["Na", "4e", 0.3492, 0.0539, 0.9983], ["Na", "4e", 0.3677, 0.6604, 0.5057], ["Al", "4e", 0.1561, 0.1652, 0.0009], ["Al", "4e", 0.1649, 0.555, 0.4995], ["O", "2a", 0, 0, 0], ["O", "4e", 0.0284, 0.1049, 1.0002], ["O", "4e", 0.0625, 0.7103, 0.5069], ["O", "4e", 0.1809, 0.1702, 0.7183], ["O", "4e", 0.1822, 0.5568, 0.2145], ["O", "4e", 0.4556, 0.1707, 0.2885], ["O", "4e", 0.4648, 0.557, 0.7846]], "relaxed_in": "r²SCAN", "starting_structure": "a measured one from the Crystallography Open Database"}, "values": {"filled_shells": {"Al 3p": {"electrons_per_atom": 0.8, "centre_eV": -2.47, "lower_mark_eV": -4.0, "upper_mark_eV": -1.2}, "O 2p": {"electrons_per_atom": 5.3, "centre_eV": -1.39, "lower_mark_eV": -3.3, "upper_mark_eV": -0.2}}, "shares_within_0.3_eV_of_the_valence_band_top_percent": {"O 2p": 97, "the rest": 3}, "shares_within_0.3_eV_of_the_conduction_band_bottom_percent": {"O 2p": 4, "the rest": 96}, "shares_of_the_highest_filled_state_percent": {"O 2p": 98, "the rest": 2}, "shares_of_the_lowest_empty_state_percent": {"O 2p": 1, "the rest": 99}}, "ground_state": {"method": "r²SCAN", "program": "our DFT code", "energy_above_hull_meV_per_atom": 0, "magnetic_order": "none"}, "notes_on_the_results": {"notes": ["The rest of the states lies in shells that aren't named, such as most elements' outer s, or in no orbital, as between the atoms. At the conduction-band bottom it is so large that the named shells are a poor description. Most metals' empty p shells aren't projected on, so their neighbours' counts and shares take in part of that weight."]}, "run_times": {"this_property": ["Our DFT code, r²SCAN single point with density of states (62 atoms, 75 k-points, 363-point k-mesh for the density of states): 5.0 min on 16 vCPUs (AMD EPYC)."]}}